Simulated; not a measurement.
{"subject": "A step of wet etching: the Si–O bond of SiF₃–OAs(OH)₂, attacked in water by OH⁻, with 3 further water molecules", "context": "The cluster is a free molecule that stands for one site of arsenic-doped oxide, with no lattice to hold it. The etchant is met in TMAH, KOH and ammonia baths. Clusters and etchants are crossed systematically, so this needn't be a workable etch, and one step's rate isn't a film's etch rate.", "cluster_smiles": "O[As](O)[O:2][Si:1](F)(F)F", "etchant_smiles": "[OH-:3]", "numbered_atoms": "1 is the centre, 2 leaves it, and 3 or an atom like it attacks. Protons on N, O, S and halogens are free to move, so the names are of the starting forms.", "total_charge": -1, "method": {"search": "A learned potential (OrbMol-v2), with a correction for the solvent that we fitted to DFT, searched at random for the complexes, intermediates and saddles, with protons passing directly or by way of the other molecules. It kept only paths on which the named etchant breaks the named bond, though a water may bind the centre too, and which leave the cluster's other bonds whole. So an attack by another of the molecules, on another bond or on a capping group may be faster. Most of that search ran on a quicker network that we taught to copy the potential, which then refined the lowest. All structures are closed shells, so no path by way of radicals, or of the solid's own electrons and holes, was searched.", "structures_and_vibrations": "B3LYP-D4 in PySCF, in a C-PCM continuum of water with SMD's radii (but at least 2 Å for metals), then converged the lowest candidates, followed each saddle downhill to both its ends by relaxations in short steps, and gave the vibrations, by differences of its forces. Its basis is def2-SVP on H to F, and def2-TZVP on heavier atoms without the main groups' f functions, with diffuse functions on N, chalcogens and halogens. Every structure, vibration and energy here is from DFT or beyond. ", "energies": "Final energies are single points by PySCF, in the def2-TZVPD basis with density fitting, in SMD's continuum of water at 25 °C, with SMD18's radii for Br and I and at least 2 Å for each metal. Elements past Kr have def2's scalar-relativistic core potentials, and there is no other relativity, no spin–orbit coupling and no counterpoise correction. The second continuum is C-PCM, with 1.2 times the van der Waals radii (1.32 Å for H, and at least 2.4 Å for metals) and no surface tensions. The values in a vacuum are on the same structures. There most ions with two or more negative charges don't bind their last electrons, which only the basis holds in. CCSD(T) is a composite estimate of its basis limit in a vacuum, with ωB97M-V's solvation energy added: Hartree–Fock in quadruple zeta, MP2's correlation extrapolated from triple and quadruple zeta (both by PySCF), and Psi4's DLPNO-CCSD(T) less its local MP2 in triple zeta, with its normal cut-offs, but for a tight one on pairs and looser ones on triples. The bases are jun-cc-pV(n+d)Z for H, B to F and Al to Cl, cc-pwCVnZ for the d block, and aug-cc-pwCVnZ less its highest diffuse shell for the heavier p block, with core potentials from Cu on. The d block's outer cores and the heavier p block's d shells are correlated, and other cores are frozen. On 14 small reactions of ours, the local approximation was 0.014 eV (0.6% of their mean size) from canonical CCSD(T) on average, and at most 0.04 eV (3%), and bound every complex a little too weakly.", "charges_and_bond_orders": "Charges, Wiberg's bond orders (both in intrinsic atomic orbitals) and frontier levels are ωB97M-V's in SMD. Atoms are numbered by their lines in that point's own structure, and angles are in degrees.", "free_energies": "A free energy adds to each method's energy the zero-point and thermal terms of a rigid rotor and harmonic oscillator, with Grimme's free-rotor entropy for soft modes, at 1 mol/L. Each state is the lowest arrangement that was found for it, with no symmetry number or entropy of conformers, so values are for one bond. Changes of conformer and of hydrogen bonds, the moves of protons away from an intermediate's centre or within the reactants' and products' complexes, and a metal's uptake of water are all taken to be fast.", "barriers_and_rates": "The barrier is the largest rise in free energy along the path, from the separate reactants, their complex, or any intermediate that is reached before that rise's top. B3LYP-D4, with estimated thermal terms, judges which minima off the path are so reached. But where such a minimum seemed deep enough to raise the barrier, and its way in lay within about 30 kJ/mol of that top, ωB97M-V at 25 °C settles it for all methods. Every method's barrier is along the path that is lowest by ωB97M-V, which needn't be its own lowest. Rates are Eyring's, with no tunnelling or recrossing. The continuum is that of pure water at 25 °C at every temperature, which is a rough stand-in for a hot or concentrated bath, and its own entropy is counted in the energy. Bringing molecules together costs a gas's entropy here, so a barrier from the separate reactants probably grows too fast with temperature, by roughly 15 kJ/mol in 100 K, and these rates give no reliable activation energy."}, "known_errors": "These calculations missed their check against measurements, in every method. On 31 measured rates of molecules in water, ωB97M-V's barriers are 13 kJ/mol (17%) off on average, which is over a hundredfold in rate. It orders 49 of 53 clearly different pairs of molecules' rates rightly, but its differences are about as far off as the measured ones are large. Against 19 etch rates of Si, Ge and their compounds, each taken as one site's barrier, it's 27 kJ/mol (30%) off, and orders only 16 of 21 clear pairs rightly, so it doesn't predict selectivities. Its 22 activation energies are 30 kJ/mol (51%) too low on average. No molecule tested an oxidation, fluoride's attack on Si, or any bond of Si or Ge but Si–O, and nothing tested HfO₂, ZrO₂, a low-k film or any III–V compound but AlN. For Si–O bonds, ωB97M-V's barriers are 13 kJ/mol (19%) too high on average for four methylsiloxanes with H₃O⁺ and OH⁻, but 30 (30%) too low against six etch rates of silica. Water's own path also runs in such a bath, so a barrier above water's doesn't mean that this etchant slows the step. In our own tests, three new searches in place of the one, with an earlier and less thorough way of following them up, moved 102 barriers by 4 kJ/mol (6%) on average, 13 of them by over 10, and by at most 26. Converging and vibrating the structures again in a triple-zeta basis on every atom moved 21 smaller cases' barriers by 1.2 kJ/mol (1.4%) on average, and by at most 4. The forces leave out the grid's response. Adding it, on a finer grid, moved 34 structures' free energies by 0.3 kJ/mol on average (0.4% of a typical barrier), and by at most 3.", "separate_reactants": {"about": "The zero of every level is the cluster alone at 1 mol/L, and the etchant together with its waters at 1 mol/L, each in the continuum.", "cluster": {"centre": "Si5", "centre's_charge": 2.1, "centre's_neighbours": [{"atoms": "Si5–O4", "group": "O(As), which leaves", "length_ang": 1.585, "bond_order": 0.85, "charge": -0.98, "hydrogen_bonds_accepted": 0}, {"atoms": "Si5–F6", "group": "F", "length_ang": 1.59, "bond_order": 0.65, "charge": -0.57, "hydrogen_bonds_accepted": 0, "angle_from_the_leaving_atom": 114}, {"atoms": "Si5–F7", "group": "F", "length_ang": 1.59, "bond_order": 0.65, "charge": -0.57, "hydrogen_bonds_accepted": 0, "angle_from_the_leaving_atom": 110}, {"atoms": "Si5–F8", "group": "F", "length_ang": 1.59, "bond_order": 0.65, "charge": -0.57, "hydrogen_bonds_accepted": 0, "angle_from_the_leaving_atom": 114}], "highest_filled_eV": -10.45, "lowest_empty_eV": 0.777}, "etchant_with_its_waters": {"molecules": "OH⁻ + 3 H₂O", "highest_filled_eV": -9.85}}, "mechanism": "associative: the centre takes a new group, and the bond breaks afterwards", "lowest_path_found": [{"point": "the reactants' complex", "molecules": "AsSiHO₃F₃⁻ + 4 H₂O", "free_energy_at_25_C_kJ_per_mol": {"ωB97M-V": -15.4, "PBE0-D3(BJ)": -19.5, "r²SCAN-D4": -23.7, "LC-ωPBE-D3(BJ)": -11.3, "ωB97M-V in C-PCM": -33.8}, "energy_without_thermal_terms_by_ωB97M-V_kJ_per_mol": -87.8, "centre": "Si5", "centre's_charge": 2.08, "centre's_neighbours": [{"atoms": "Si5–O4", "group": "O(As), which leaves", "length_ang": 1.572, "bond_order": 0.92, "charge": -1.01, "hydrogen_bonds_accepted": 0}, {"atoms": "Si5–F6", "group": "F", "length_ang": 1.597, "bond_order": 0.64, "charge": -0.58, "hydrogen_bonds_accepted": 0, "angle_from_the_leaving_atom": 115}, {"atoms": "Si5–F7", "group": "F", "length_ang": 1.598, "bond_order": 0.63, "charge": -0.57, "hydrogen_bonds_accepted": 0, "angle_from_the_leaving_atom": 115}, {"atoms": "Si5–F8", "group": "F", "length_ang": 1.596, "bond_order": 0.64, "charge": -0.58, "hydrogen_bonds_accepted": 0, "angle_from_the_leaving_atom": 112}]}, {"point": "saddle 1", "what": "Between the two ends of its descents, Si5–O9 forms and H13 moves from O9 to O1.", "unstable_mode_per_cm": "98i", "that_mode_mostly_changes": ["Si5–O9"], "free_energy_at_25_C_kJ_per_mol": {"ωB97M-V": -0.5, "PBE0-D3(BJ)": 0.9, "r²SCAN-D4": -5.7, "LC-ωPBE-D3(BJ)": 7.0, "ωB97M-V in C-PCM": -19.9}, "energy_without_thermal_terms_by_ωB97M-V_kJ_per_mol": -77.6, "centre": "Si5", "centre's_charge": 2.05, "centre's_neighbours": [{"atoms": "Si5–O4", "group": "O(As), which leaves", "length_ang": 1.583, "bond_order": 0.88, "charge": -1.0, "hydrogen_bonds_accepted": 0}, {"atoms": "Si5–F6", "group": "F", "length_ang": 1.599, "bond_order": 0.63, "charge": -0.58, "hydrogen_bonds_accepted": 0, "angle_from_the_leaving_atom": 117}, {"atoms": "Si5–F7", "group": "F", "length_ang": 1.598, "bond_order": 0.63, "charge": -0.58, "hydrogen_bonds_accepted": 0, "angle_from_the_leaving_atom": 120}, {"atoms": "Si5–F8", "group": "F", "length_ang": 1.622, "bond_order": 0.6, "charge": -0.6, "hydrogen_bonds_accepted": 0, "angle_from_the_leaving_atom": 106}, {"atoms": "Si5–O9", "group": "OH₂", "length_ang": 2.579, "bond_order": 0.13, "charge": -0.82, "hydrogen_bonds_accepted": 0, "angle_from_the_leaving_atom": 82}], "other_imaginary_modes_counted_as_real_per_cm": ["15i"]}, {"point": "intermediate 1", "what": "an adduct", "molecules": "AsSiH₃O₄F₃⁻ + 3 H₂O", "free_energy_at_25_C_kJ_per_mol": {"ωB97M-V": -75.1, "PBE0-D3(BJ)": -69.2, "r²SCAN-D4": -73.2, "LC-ωPBE-D3(BJ)": -73.6, "ωB97M-V in C-PCM": -93.9}, "energy_without_thermal_terms_by_ωB97M-V_kJ_per_mol": -158.2, "centre": "Si5", "centre's_charge": 1.98, "centre's_neighbours": [{"atoms": "Si5–O4", "group": "O(As), which leaves", "length_ang": 1.666, "bond_order": 0.69, "charge": -0.95, "hydrogen_bonds_accepted": 1}, {"atoms": "Si5–F6", "group": "F", "length_ang": 1.694, "bond_order": 0.5, "charge": -0.65, "hydrogen_bonds_accepted": 0, "angle_from_the_leaving_atom": 90}, {"atoms": "Si5–F7", "group": "F", "length_ang": 1.723, "bond_order": 0.48, "charge": -0.65, "hydrogen_bonds_accepted": 0, "angle_from_the_leaving_atom": 92}, {"atoms": "Si5–F8", "group": "F", "length_ang": 1.643, "bond_order": 0.59, "charge": -0.61, "hydrogen_bonds_accepted": 0, "angle_from_the_leaving_atom": 118}, {"atoms": "Si5–O12", "group": "OH", "length_ang": 1.678, "bond_order": 0.68, "charge": -0.89, "hydrogen_bonds_accepted": 1, "angle_from_the_leaving_atom": 123}]}, {"point": "saddle 2", "what": "Between the two ends of its descents, Si5–O9 forms.", "unstable_mode_per_cm": "56i", "that_mode_mostly_changes": ["Si5–O9"], "free_energy_at_25_C_kJ_per_mol": {"ωB97M-V": -37.1, "PBE0-D3(BJ)": -30.1, "r²SCAN-D4": -36.7, "LC-ωPBE-D3(BJ)": -35.2, "ωB97M-V in C-PCM": -53.2}, "energy_without_thermal_terms_by_ωB97M-V_kJ_per_mol": -118.6, "centre": "Si5", "centre's_charge": 1.97, "centre's_neighbours": [{"atoms": "Si5–O4", "group": "O(As), which leaves", "length_ang": 1.716, "bond_order": 0.62, "charge": -0.95, "hydrogen_bonds_accepted": 1}, {"atoms": "Si5–F6", "group": "F", "length_ang": 1.699, "bond_order": 0.53, "charge": -0.64, "hydrogen_bonds_accepted": 0, "angle_from_the_leaving_atom": 164}, {"atoms": "Si5–F7", "group": "F", "length_ang": 1.64, "bond_order": 0.57, "charge": -0.62, "hydrogen_bonds_accepted": 0, "angle_from_the_leaving_atom": 99}, {"atoms": "Si5–F8", "group": "F", "length_ang": 1.672, "bond_order": 0.55, "charge": -0.62, "hydrogen_bonds_accepted": 0, "angle_from_the_leaving_atom": 88}, {"atoms": "Si5–O9", "group": "OH₂", "length_ang": 2.984, "bond_order": 0.06, "charge": -0.82, "hydrogen_bonds_accepted": 0, "angle_from_the_leaving_atom": 81}, {"atoms": "Si5–O10", "group": "OH", "length_ang": 1.704, "bond_order": 0.64, "charge": -0.89, "hydrogen_bonds_accepted": 1, "angle_from_the_leaving_atom": 91}]}, {"point": "intermediate 2", "what": "an adduct", "molecules": "AsSiH₅O₅F₃⁻ + 2 H₂O", "free_energy_at_25_C_kJ_per_mol": {"ωB97M-V": -43.4, "PBE0-D3(BJ)": -36.5, "r²SCAN-D4": -44.7, "LC-ωPBE-D3(BJ)": -43.6, "ωB97M-V in C-PCM": -59.0}, "energy_without_thermal_terms_by_ωB97M-V_kJ_per_mol": -134.5, "centre": "Si5", "centre's_charge": 1.92, "centre's_neighbours": [{"atoms": "Si5–O4", "group": "O(As), which leaves", "length_ang": 1.757, "bond_order": 0.57, "charge": -0.96, "hydrogen_bonds_accepted": 0}, {"atoms": "Si5–F6", "group": "F", "length_ang": 1.692, "bond_order": 0.52, "charge": -0.65, "hydrogen_bonds_accepted": 0, "angle_from_the_leaving_atom": 93}, {"atoms": "Si5–F7", "group": "F", "length_ang": 1.7, "bond_order": 0.51, "charge": -0.65, "hydrogen_bonds_accepted": 0, "angle_from_the_leaving_atom": 90}, {"atoms": "Si5–F8", "group": "F", "length_ang": 1.707, "bond_order": 0.5, "charge": -0.66, "hydrogen_bonds_accepted": 0, "angle_from_the_leaving_atom": 175}, {"atoms": "Si5–O10", "group": "OH", "length_ang": 1.758, "bond_order": 0.56, "charge": -0.9, "hydrogen_bonds_accepted": 1, "angle_from_the_leaving_atom": 90}, {"atoms": "Si5–O11", "group": "OH₂", "length_ang": 1.96, "bond_order": 0.36, "charge": -0.72, "hydrogen_bonds_accepted": 0, "angle_from_the_leaving_atom": 90}]}, {"point": "saddle 3", "what": "Between the two ends of its descents, H16 moves from O11 to O4, H19 moves from O12 to O11 and H20 moves from O9 to O12.", "unstable_mode_per_cm": "666i", "that_mode_mostly_changes": ["O12–H19", "O11–H19"], "free_energy_at_25_C_kJ_per_mol": {"ωB97M-V": -9.7, "PBE0-D3(BJ)": -10.2, "r²SCAN-D4": -23.7, "LC-ωPBE-D3(BJ)": -16.2, "ωB97M-V in C-PCM": -22.0}, "energy_without_thermal_terms_by_ωB97M-V_kJ_per_mol": -91.9, "centre": "Si5", "centre's_charge": 1.9, "centre's_neighbours": [{"atoms": "Si5–O4", "group": "O(As), which leaves", "length_ang": 1.821, "bond_order": 0.5, "charge": -0.91, "hydrogen_bonds_accepted": 1}, {"atoms": "Si5–F6", "group": "F", "length_ang": 1.721, "bond_order": 0.49, "charge": -0.66, "hydrogen_bonds_accepted": 0, "angle_from_the_leaving_atom": 177}, {"atoms": "Si5–F7", "group": "F", "length_ang": 1.752, "bond_order": 0.46, "charge": -0.62, "hydrogen_bonds_accepted": 1, "angle_from_the_leaving_atom": 89}, {"atoms": "Si5–F8", "group": "F", "length_ang": 1.704, "bond_order": 0.5, "charge": -0.65, "hydrogen_bonds_accepted": 0, "angle_from_the_leaving_atom": 89}, {"atoms": "Si5–O9", "group": "OH", "length_ang": 1.782, "bond_order": 0.53, "charge": -0.87, "hydrogen_bonds_accepted": 1, "angle_from_the_leaving_atom": 91}, {"atoms": "Si5–O10", "group": "OH", "length_ang": 1.765, "bond_order": 0.55, "charge": -0.91, "hydrogen_bonds_accepted": 1, "angle_from_the_leaving_atom": 90}], "other_changing_bonds": [{"atoms": "O4–H16", "length_ang": 1.484, "bond_order": 0.21}, {"atoms": "O9–H20", "length_ang": 1.462, "bond_order": 0.23}, {"atoms": "O11–H16", "length_ang": 1.046, "bond_order": 0.62}, {"atoms": "O11–H19", "length_ang": 1.179, "bond_order": 0.45}, {"atoms": "O12–H19", "length_ang": 1.241, "bond_order": 0.39}, {"atoms": "O12–H20", "length_ang": 1.051, "bond_order": 0.61}]}, {"point": "intermediate 3", "what": "an adduct", "molecules": "AsSiH₅O₅F₃⁻ + 2 H₂O", "free_energy_at_25_C_kJ_per_mol": {"ωB97M-V": -37.1, "PBE0-D3(BJ)": -28.7, "r²SCAN-D4": -37.0, "LC-ωPBE-D3(BJ)": -36.1, "ωB97M-V in C-PCM": -48.5}, "energy_without_thermal_terms_by_ωB97M-V_kJ_per_mol": -126.1, "centre": "Si5", "centre's_charge": 1.93, "centre's_neighbours": [{"atoms": "Si5–O4", "group": "OH(As), which leaves", "length_ang": 2.029, "bond_order": 0.33, "charge": -0.78, "hydrogen_bonds_accepted": 0}, {"atoms": "Si5–F6", "group": "F", "length_ang": 1.69, "bond_order": 0.52, "charge": -0.65, "hydrogen_bonds_accepted": 0, "angle_from_the_leaving_atom": 175}, {"atoms": "Si5–F7", "group": "F", "length_ang": 1.703, "bond_order": 0.51, "charge": -0.65, "hydrogen_bonds_accepted": 0, "angle_from_the_leaving_atom": 84}, {"atoms": "Si5–F8", "group": "F", "length_ang": 1.69, "bond_order": 0.52, "charge": -0.64, "hydrogen_bonds_accepted": 0, "angle_from_the_leaving_atom": 84}, {"atoms": "Si5–O9", "group": "OH", "length_ang": 1.751, "bond_order": 0.56, "charge": -0.9, "hydrogen_bonds_accepted": 1, "angle_from_the_leaving_atom": 87}, {"atoms": "Si5–O10", "group": "OH", "length_ang": 1.751, "bond_order": 0.56, "charge": -0.9, "hydrogen_bonds_accepted": 1, "angle_from_the_leaving_atom": 89}]}, {"point": "saddle 4", "what": "Between the two ends of its descents, H14 moves from O3 to O10.", "unstable_mode_per_cm": "690i", "that_mode_mostly_changes": ["O3–H14", "O10–H14"], "free_energy_at_25_C_kJ_per_mol": {"ωB97M-V": -17.7, "PBE0-D3(BJ)": -13.4, "r²SCAN-D4": -24.9, "LC-ωPBE-D3(BJ)": -18.0, "ωB97M-V in C-PCM": -32.1}, "energy_without_thermal_terms_by_ωB97M-V_kJ_per_mol": -99.6, "note": "By ωB97M-V, with the thermal terms, it lies under a neighbouring minimum, and so is no barrier from that side.", "centre": "Si5", "centre's_charge": 1.94, "centre's_neighbours": [{"atoms": "Si5–O4", "group": "OH(As), which leaves", "length_ang": 1.915, "bond_order": 0.39, "charge": -0.77, "hydrogen_bonds_accepted": 0}, {"atoms": "Si5–F6", "group": "F", "length_ang": 1.699, "bond_order": 0.51, "charge": -0.65, "hydrogen_bonds_accepted": 0, "angle_from_the_leaving_atom": 85}, {"atoms": "Si5–F7", "group": "F", "length_ang": 1.685, "bond_order": 0.53, "charge": -0.64, "hydrogen_bonds_accepted": 0, "angle_from_the_leaving_atom": 177}, {"atoms": "Si5–F8", "group": "F", "length_ang": 1.688, "bond_order": 0.52, "charge": -0.65, "hydrogen_bonds_accepted": 0, "angle_from_the_leaving_atom": 88}, {"atoms": "Si5–O9", "group": "OH", "length_ang": 1.741, "bond_order": 0.58, "charge": -0.91, "hydrogen_bonds_accepted": 1, "angle_from_the_leaving_atom": 88}, {"atoms": "Si5–O10", "group": "OH₂", "length_ang": 1.84, "bond_order": 0.46, "charge": -0.79, "hydrogen_bonds_accepted": 0, "angle_from_the_leaving_atom": 88}], "other_changing_bonds": [{"atoms": "O3–H14", "length_ang": 1.244, "bond_order": 0.4}, {"atoms": "O10–H14", "length_ang": 1.178, "bond_order": 0.45}]}, {"point": "intermediate 4", "what": "an adduct", "molecules": "AsSiH₅O₅F₃⁻ + 2 H₂O", "free_energy_at_25_C_kJ_per_mol": {"ωB97M-V": -12.7, "PBE0-D3(BJ)": -8.6, "r²SCAN-D4": -19.3, "LC-ωPBE-D3(BJ)": -12.7, "ωB97M-V in C-PCM": -26.0}, "energy_without_thermal_terms_by_ωB97M-V_kJ_per_mol": -102.7, "centre": "Si5", "centre's_charge": 1.94, "centre's_neighbours": [{"atoms": "Si5–O4", "group": "OH(As), which leaves", "length_ang": 1.894, "bond_order": 0.41, "charge": -0.78, "hydrogen_bonds_accepted": 0}, {"atoms": "Si5–F6", "group": "F", "length_ang": 1.684, "bond_order": 0.53, "charge": -0.64, "hydrogen_bonds_accepted": 0, "angle_from_the_leaving_atom": 175}, {"atoms": "Si5–F7", "group": "F", "length_ang": 1.689, "bond_order": 0.53, "charge": -0.64, "hydrogen_bonds_accepted": 0, "angle_from_the_leaving_atom": 90}, {"atoms": "Si5–F8", "group": "F", "length_ang": 1.696, "bond_order": 0.51, "charge": -0.65, "hydrogen_bonds_accepted": 0, "angle_from_the_leaving_atom": 85}, {"atoms": "Si5–O9", "group": "OH", "length_ang": 1.738, "bond_order": 0.58, "charge": -0.91, "hydrogen_bonds_accepted": 1, "angle_from_the_leaving_atom": 89}, {"atoms": "Si5–O10", "group": "OH₂", "length_ang": 1.847, "bond_order": 0.43, "charge": -0.74, "hydrogen_bonds_accepted": 0, "angle_from_the_leaving_atom": 88}]}, {"point": "saddle 5", "what": "Between the two ends of its descents, Si5–O4 breaks and H14 moves from O10 to O3.", "unstable_mode_per_cm": "644i", "that_mode_mostly_changes": ["O3–H14", "O10–H14"], "free_energy_at_25_C_kJ_per_mol": {"ωB97M-V": -20.8, "PBE0-D3(BJ)": -17.6, "r²SCAN-D4": -28.8, "LC-ωPBE-D3(BJ)": -22.4, "ωB97M-V in C-PCM": -33.2}, "energy_without_thermal_terms_by_ωB97M-V_kJ_per_mol": -102.7, "note": "By ωB97M-V, with the thermal terms, it lies under a neighbouring minimum, and so is no barrier from that side.", "centre": "Si5", "centre's_charge": 1.94, "centre's_neighbours": [{"atoms": "Si5–O4", "group": "OH(As), which leaves", "length_ang": 1.94, "bond_order": 0.38, "charge": -0.77, "hydrogen_bonds_accepted": 0}, {"atoms": "Si5–F6", "group": "F", "length_ang": 1.696, "bond_order": 0.52, "charge": -0.65, "hydrogen_bonds_accepted": 0, "angle_from_the_leaving_atom": 88}, {"atoms": "Si5–F7", "group": "F", "length_ang": 1.684, "bond_order": 0.53, "charge": -0.64, "hydrogen_bonds_accepted": 0, "angle_from_the_leaving_atom": 176}, {"atoms": "Si5–F8", "group": "F", "length_ang": 1.697, "bond_order": 0.51, "charge": -0.65, "hydrogen_bonds_accepted": 0, "angle_from_the_leaving_atom": 84}, {"atoms": "Si5–O9", "group": "OH", "length_ang": 1.742, "bond_order": 0.57, "charge": -0.91, "hydrogen_bonds_accepted": 1, "angle_from_the_leaving_atom": 88}, {"atoms": "Si5–O10", "group": "OH₂", "length_ang": 1.804, "bond_order": 0.48, "charge": -0.79, "hydrogen_bonds_accepted": 0, "angle_from_the_leaving_atom": 88}], "other_changing_bonds": [{"atoms": "O3–H14", "length_ang": 1.257, "bond_order": 0.39}, {"atoms": "O10–H14", "length_ang": 1.165, "bond_order": 0.46}]}, {"point": "the products' complex", "molecules": "SiH₂O₂F₃⁻ + AsH₃O₃ + 2 H₂O", "free_energy_at_25_C_kJ_per_mol": {"ωB97M-V": -69.0, "PBE0-D3(BJ)": -65.4, "r²SCAN-D4": -69.4, "LC-ωPBE-D3(BJ)": -67.3, "ωB97M-V in C-PCM": -82.9}, "energy_without_thermal_terms_by_ωB97M-V_kJ_per_mol": -155.9, "centre": "Si5", "centre's_charge": 1.99, "centre's_neighbours": [{"atoms": "Si5–O4", "group": "OH(As), which leaves", "length_ang": 5.327, "bond_order": 0, "charge": -0.87, "hydrogen_bonds_accepted": 0}, {"atoms": "Si5–F6", "group": "F", "length_ang": 1.71, "bond_order": 0.5, "charge": -0.66, "hydrogen_bonds_accepted": 0}, {"atoms": "Si5–F7", "group": "F", "length_ang": 1.646, "bond_order": 0.59, "charge": -0.61, "hydrogen_bonds_accepted": 0}, {"atoms": "Si5–F8", "group": "F", "length_ang": 1.702, "bond_order": 0.5, "charge": -0.66, "hydrogen_bonds_accepted": 0}, {"atoms": "Si5–O10", "group": "OH", "length_ang": 1.683, "bond_order": 0.67, "charge": -0.9, "hydrogen_bonds_accepted": 1}, {"atoms": "Si5–O11", "group": "OH", "length_ang": 1.667, "bond_order": 0.7, "charge": -0.91, "hydrogen_bonds_accepted": 1}]}], "barrier": {"at_25_C_kJ_per_mol": {"ωB97M-V": 65.4, "PBE0-D3(BJ)": 60.6, "r²SCAN-D4": 53.9, "LC-ωPBE-D3(BJ)": 60.9, "ωB97M-V in C-PCM": 71.9}, "range_over_the_methods_kJ_per_mol": 18.0, "that_range_as_percent_of_ωB97M-V's_barrier": 28, "by_ωB97M-V_it_runs": "from intermediate 1 to saddle 3", "its_parts_by_ωB97M-V_kJ_per_mol": {"energy_in_a_vacuum": 143.3, "the_continuum": -77.0, "zero_point_energy": -9.9, "thermal_enthalpy": -7.5, "minus_T_times_entropy": 16.4}, "the_same_rise_by_the_structures'_B3LYP-D4_kJ_per_mol": 61.2}, "rates": [{"celsius": 25, "barrier_by_ωB97M-V_kJ_per_mol": 65.4, "log10_of_the_rate_per_second_with_1_mol_per_L_of_etchant": {"ωB97M-V": 1.3, "PBE0-D3(BJ)": 2.2, "r²SCAN-D4": 3.4, "LC-ωPBE-D3(BJ)": 2.1, "ωB97M-V in C-PCM": 0.2}}, {"celsius": 80, "barrier_by_ωB97M-V_kJ_per_mol": 67.9, "log10_of_the_rate_per_second_with_1_mol_per_L_of_etchant": {"ωB97M-V": 2.8, "PBE0-D3(BJ)": 3.7, "r²SCAN-D4": 4.7, "LC-ωPBE-D3(BJ)": 3.7, "ωB97M-V in C-PCM": 1.9}}], "another_path": {"mechanism": "associative: the centre takes a new group, and the bond breaks afterwards", "points": ["the reactants' complex", "saddle 1", "intermediate 1", {"point": "saddle 6", "what": "Between the two ends of its descents, H13 moves from O1 to O10, H17 moves from O10 to O11 and H18 moves from O11 to O4.", "unstable_mode_per_cm": "347i", "that_mode_mostly_changes": ["O4–H18", "O11–H18"], "free_energy_at_25_C_kJ_per_mol": {"ωB97M-V": -8.3, "PBE0-D3(BJ)": -12.7, "r²SCAN-D4": -24.5, "LC-ωPBE-D3(BJ)": -11.1, "ωB97M-V in C-PCM": -17.8}, "energy_without_thermal_terms_by_ωB97M-V_kJ_per_mol": -84.1, "centre": "Si5", "centre's_charge": 1.98, "centre's_neighbours": [{"atoms": "Si5–O4", "group": "O(As), which leaves", "length_ang": 1.679, "bond_order": 0.66, "charge": -0.9, "hydrogen_bonds_accepted": 1}, {"atoms": "Si5–F6", "group": "F", "length_ang": 1.706, "bond_order": 0.5, "charge": -0.65, "hydrogen_bonds_accepted": 0, "angle_from_the_leaving_atom": 90}, {"atoms": "Si5–F7", "group": "F", "length_ang": 1.7, "bond_order": 0.49, "charge": -0.65, "hydrogen_bonds_accepted": 0, "angle_from_the_leaving_atom": 91}, {"atoms": "Si5–F8", "group": "F", "length_ang": 1.644, "bond_order": 0.59, "charge": -0.61, "hydrogen_bonds_accepted": 0, "angle_from_the_leaving_atom": 119}, {"atoms": "Si5–O12", "group": "OH", "length_ang": 1.676, "bond_order": 0.69, "charge": -0.9, "hydrogen_bonds_accepted": 1, "angle_from_the_leaving_atom": 121}], "other_changing_bonds": [{"atoms": "O4–H18", "length_ang": 1.293, "bond_order": 0.34}, {"atoms": "O10–H17", "length_ang": 1.506, "bond_order": 0.21}, {"atoms": "O11–H17", "length_ang": 1.038, "bond_order": 0.63}, {"atoms": "O11–H18", "length_ang": 1.139, "bond_order": 0.49}]}, {"point": "intermediate 5", "what": "an adduct", "molecules": "AsSiH₃O₄F₃⁻ + 3 H₂O", "free_energy_at_25_C_kJ_per_mol": {"ωB97M-V": -19.6, "PBE0-D3(BJ)": -17.0, "r²SCAN-D4": -24.8, "LC-ωPBE-D3(BJ)": -16.5, "ωB97M-V in C-PCM": -28.2}, "energy_without_thermal_terms_by_ωB97M-V_kJ_per_mol": -99.6, "centre": "Si5", "centre's_charge": 2.0, "centre's_neighbours": [{"atoms": "Si5–O4", "group": "OH(As), which leaves", "length_ang": 1.7, "bond_order": 0.61, "charge": -0.82, "hydrogen_bonds_accepted": 0}, {"atoms": "Si5–F6", "group": "F", "length_ang": 1.697, "bond_order": 0.51, "charge": -0.65, "hydrogen_bonds_accepted": 0, "angle_from_the_leaving_atom": 90}, {"atoms": "Si5–F7", "group": "F", "length_ang": 1.688, "bond_order": 0.5, "charge": -0.64, "hydrogen_bonds_accepted": 0, "angle_from_the_leaving_atom": 89}, {"atoms": "Si5–F8", "group": "F", "length_ang": 1.638, "bond_order": 0.6, "charge": -0.6, "hydrogen_bonds_accepted": 0, "angle_from_the_leaving_atom": 118}, {"atoms": "Si5–O12", "group": "OH", "length_ang": 1.668, "bond_order": 0.7, "charge": -0.9, "hydrogen_bonds_accepted": 1, "angle_from_the_leaving_atom": 121}]}, {"point": "saddle 7", "what": "Between the two ends of its descents, Si5–O4 breaks and H14 moves from O12 to O3.", "unstable_mode_per_cm": "743i", "that_mode_mostly_changes": ["O12–H14", "O3–H14"], "free_energy_at_25_C_kJ_per_mol": {"ωB97M-V": -11.0, "PBE0-D3(BJ)": -11.9, "r²SCAN-D4": -19.8, "LC-ωPBE-D3(BJ)": -11.1, "ωB97M-V in C-PCM": -20.5}, "energy_without_thermal_terms_by_ωB97M-V_kJ_per_mol": -76.7, "centre": "Si5", "centre's_charge": 1.99, "centre's_neighbours": [{"atoms": "Si5–O4", "group": "OH(As), which leaves", "length_ang": 1.988, "bond_order": 0.36, "charge": -0.78, "hydrogen_bonds_accepted": 0}, {"atoms": "Si5–F6", "group": "F", "length_ang": 1.671, "bond_order": 0.55, "charge": -0.63, "hydrogen_bonds_accepted": 0, "angle_from_the_leaving_atom": 174}, {"atoms": "Si5–F7", "group": "F", "length_ang": 1.63, "bond_order": 0.59, "charge": -0.6, "hydrogen_bonds_accepted": 0, "angle_from_the_leaving_atom": 85}, {"atoms": "Si5–F8", "group": "F", "length_ang": 1.628, "bond_order": 0.6, "charge": -0.6, "hydrogen_bonds_accepted": 0, "angle_from_the_leaving_atom": 84}, {"atoms": "Si5–O12", "group": "O", "length_ang": 1.606, "bond_order": 0.84, "charge": -0.99, "hydrogen_bonds_accepted": 3, "angle_from_the_leaving_atom": 88}], "other_changing_bonds": [{"atoms": "O3–H14", "length_ang": 1.183, "bond_order": 0.46}, {"atoms": "O12–H14", "length_ang": 1.234, "bond_order": 0.39}]}, "the products' complex"], "barrier_at_25_C_kJ_per_mol": {"ωB97M-V": 66.7, "PBE0-D3(BJ)": 57.3, "r²SCAN-D4": 53.4, "LC-ωPBE-D3(BJ)": 62.5, "ωB97M-V in C-PCM": 76.2}}, "a_third_path": {"mechanism": "associative: the centre takes a new group, and the bond breaks afterwards", "points": ["the reactants' complex", {"point": "saddle 8", "what": "Between the two ends of its descents, Si5–O10 forms.", "unstable_mode_per_cm": "73i", "that_mode_mostly_changes": ["Si5–O10"], "free_energy_at_25_C_kJ_per_mol": {"ωB97M-V": 3.0, "PBE0-D3(BJ)": 4.1, "r²SCAN-D4": -3.0, "LC-ωPBE-D3(BJ)": 8.9, "ωB97M-V in C-PCM": -17.5}, "energy_without_thermal_terms_by_ωB97M-V_kJ_per_mol": -78.4, "centre": "Si5", "centre's_charge": 2.04, "centre's_neighbours": [{"atoms": "Si5–O4", "group": "O(As), which leaves", "length_ang": 1.582, "bond_order": 0.87, "charge": -1.0, "hydrogen_bonds_accepted": 0}, {"atoms": "Si5–F6", "group": "F", "length_ang": 1.603, "bond_order": 0.63, "charge": -0.58, "hydrogen_bonds_accepted": 0, "angle_from_the_leaving_atom": 116}, {"atoms": "Si5–F7", "group": "F", "length_ang": 1.602, "bond_order": 0.63, "charge": -0.58, "hydrogen_bonds_accepted": 0, "angle_from_the_leaving_atom": 122}, {"atoms": "Si5–F8", "group": "F", "length_ang": 1.629, "bond_order": 0.59, "charge": -0.61, "hydrogen_bonds_accepted": 0, "angle_from_the_leaving_atom": 105}, {"atoms": "Si5–O10", "group": "OH₂", "length_ang": 2.452, "bond_order": 0.16, "charge": -0.79, "hydrogen_bonds_accepted": 0, "angle_from_the_leaving_atom": 84}]}, {"point": "intermediate 6", "what": "an adduct", "molecules": "AsSiH₃O₄F₃⁻ + 3 H₂O", "free_energy_at_25_C_kJ_per_mol": {"ωB97M-V": -17.7, "PBE0-D3(BJ)": -18.8, "r²SCAN-D4": -25.4, "LC-ωPBE-D3(BJ)": -18.5, "ωB97M-V in C-PCM": -29.6}, "energy_without_thermal_terms_by_ωB97M-V_kJ_per_mol": -97.9, "centre": "Si5", "centre's_charge": 2.0, "centre's_neighbours": [{"atoms": "Si5–O4", "group": "O(As), which leaves", "length_ang": 1.633, "bond_order": 0.77, "charge": -0.99, "hydrogen_bonds_accepted": 0}, {"atoms": "Si5–F6", "group": "F", "length_ang": 1.635, "bond_order": 0.59, "charge": -0.6, "hydrogen_bonds_accepted": 0, "angle_from_the_leaving_atom": 122}, {"atoms": "Si5–F7", "group": "F", "length_ang": 1.636, "bond_order": 0.58, "charge": -0.6, "hydrogen_bonds_accepted": 0, "angle_from_the_leaving_atom": 118}, {"atoms": "Si5–F8", "group": "F", "length_ang": 1.675, "bond_order": 0.55, "charge": -0.63, "hydrogen_bonds_accepted": 0, "angle_from_the_leaving_atom": 95}, {"atoms": "Si5–O10", "group": "OH₂", "length_ang": 1.875, "bond_order": 0.43, "charge": -0.74, "hydrogen_bonds_accepted": 0, "angle_from_the_leaving_atom": 93}]}, {"point": "saddle 9", "what": "Between the two ends of its descents, H13 moves from O9 to O1.", "unstable_mode_per_cm": "420i", "that_mode_mostly_changes": ["O1–H13", "O9–H13"], "free_energy_at_25_C_kJ_per_mol": {"ωB97M-V": -29.6, "PBE0-D3(BJ)": -32.7, "r²SCAN-D4": -37.9, "LC-ωPBE-D3(BJ)": -33.7, "ωB97M-V in C-PCM": -41.4}, "energy_without_thermal_terms_by_ωB97M-V_kJ_per_mol": -93.8, "note": "By ωB97M-V, with the thermal terms, it lies under a neighbouring minimum, and so is no barrier from that side.", "centre": "Si5", "centre's_charge": 2.0, "centre's_neighbours": [{"atoms": "Si5–O4", "group": "O(As), which leaves", "length_ang": 1.645, "bond_order": 0.75, "charge": -0.98, "hydrogen_bonds_accepted": 0}, {"atoms": "Si5–F6", "group": "F", "length_ang": 1.636, "bond_order": 0.59, "charge": -0.61, "hydrogen_bonds_accepted": 0, "angle_from_the_leaving_atom": 118}, {"atoms": "Si5–F7", "group": "F", "length_ang": 1.682, "bond_order": 0.54, "charge": -0.64, "hydrogen_bonds_accepted": 0, "angle_from_the_leaving_atom": 93}, {"atoms": "Si5–F8", "group": "F", "length_ang": 1.64, "bond_order": 0.59, "charge": -0.61, "hydrogen_bonds_accepted": 0, "angle_from_the_leaving_atom": 121}, {"atoms": "Si5–O9", "group": "OH₂", "length_ang": 1.836, "bond_order": 0.46, "charge": -0.78, "hydrogen_bonds_accepted": 0, "angle_from_the_leaving_atom": 94}], "other_changing_bonds": [{"atoms": "O1–H13", "length_ang": 1.307, "bond_order": 0.34}, {"atoms": "O9–H13", "length_ang": 1.129, "bond_order": 0.5}], "other_imaginary_modes_counted_as_real_per_cm": ["36i"]}, "intermediate 1", "saddle 6", "intermediate 5", "saddle 7", "the products' complex"], "barrier_at_25_C_kJ_per_mol": {"ωB97M-V": 66.7, "PBE0-D3(BJ)": 57.3, "r²SCAN-D4": 53.4, "LC-ωPBE-D3(BJ)": 62.5, "ωB97M-V in C-PCM": 76.2}}, "net_reaction": {"about": "That bond's reaction with the neutral reagent, between separate molecules in the continuum with no explicit water, each at 1 mol/L but for water, which is pure. Against eight measured equilibria, ωB97M-V's net reactions are 28 kJ/mol (109%) too favourable for the four in which HF replaces a borate's OH, and 6 (47%) off on average for the rest.", "smiles": "O + O[As](O)O[Si](F)(F)F >> O[As](O)O + O[Si](F)(F)F", "free_energy_at_25_C_kJ_per_mol": {"ωB97M-V": -2.4, "PBE0-D3(BJ)": -5.0, "r²SCAN-D4": -6.4, "LC-ωPBE-D3(BJ)": -3.2, "CCSD(T)": -4.2, "ωB97M-V in C-PCM": -5.2}, "energy_without_thermal_terms_by_ωB97M-V_kJ_per_mol": 19.3}, "other_saddles_or_held_points": {"about": "These are the structures' own B3LYP-D4 energies, with no thermal terms, above the reactants' complex. None is on the paths above.", "list": [{"between": ["the products' complex", "intermediate 2"], "is_a_saddle": true, "energy_kJ_per_mol": 10.6, "changing_bonds_ang": ["O–Si 1.90", "O–H 1.30", "O–H 1.14", "O–H 1.02", "O–H 1.58"]}, {"between": ["intermediate 5", "intermediate 4"], "is_a_saddle": true, "energy_kJ_per_mol": 16.7, "changing_bonds_ang": ["Si–O 2.82"]}]}, "starts_in_the_search": 9610, "series": ["SiF₃ bound to a glass's dopant through O, in which what changes is the group that leaves", "SiF₃–OAs(OH)₂ with each etchant"], "structures_ang": {"the separate cluster": ["O -0.667 -0.196 -1.754", "As 0.953 0.480 -1.353", "O 1.578 -1.188 -1.124", "O 0.561 0.790 0.455", "Si -0.602 0.320 1.424", "F -2.008 0.992 1.106", "F -0.264 0.712 2.927", "F -0.859 -1.249 1.426", "H -1.231 0.500 -2.134", "H 2.539 -1.161 -0.973"], "the reactants' complex": ["O 1.961 -0.432 -0.513", "As 1.601 -1.612 0.661", "O 0.755 -0.673 1.972", "O -0.079 -2.247 -0.150", "Si -1.524 -2.385 0.451", "F -1.591 -3.152 1.851", "F -2.295 -1.009 0.709", "F -2.489 -3.207 -0.519", "O 2.350 2.133 0.047", "O 0.168 0.327 -2.313", "O -1.795 1.516 -0.856", "O -0.094 1.864 1.325", "H 2.271 1.152 -0.140", "H 0.419 0.218 1.679", "H 3.098 2.217 0.656", "H -0.145 -0.473 -2.759", "H 0.829 0.002 -1.631", "H -1.120 1.061 -1.424", "H -2.355 0.797 -0.523", "H 0.762 2.110 0.903", "H -0.727 1.793 0.572"], "saddle 1": ["O 1.425 -0.164 1.457", "As 0.082 -0.287 2.493", "O -1.018 0.916 1.598", "O -0.734 -1.846 1.736", "Si -1.525 -2.325 0.451", "F -0.997 -3.643 -0.285", "F -2.054 -1.260 -0.617", "F -2.947 -2.880 0.998", "O 0.636 -1.533 -0.712", "O -0.238 2.314 -0.652", "O 2.343 2.072 0.347", "O -0.115 0.404 -2.598", "H 1.016 -0.987 0.027", "H -1.823 1.084 2.116", "H 0.403 -0.884 -1.413", "H -0.630 1.832 0.113", "H 0.715 2.362 -0.402", "H 2.028 1.228 0.783", "H 3.006 1.789 -0.300", "H 0.594 0.665 -3.206", "H -0.170 1.143 -1.936"], "intermediate 1": ["O 1.356 0.232 -2.022", "As 2.249 -0.870 -0.912", "O 1.559 -2.472 -1.405", "O 1.138 -0.685 0.532", "Si 1.078 0.577 1.618", "F -0.363 -0.040 2.261", "F 2.548 1.241 1.014", "F 1.808 0.370 3.075", "O -2.046 2.040 -0.141", "O -1.367 0.008 -1.894", "O -1.019 -2.163 -0.198", "O 0.286 2.022 1.298", "H 0.363 0.139 -1.970", "H 0.608 -2.557 -1.176", "H -1.247 2.044 0.440", "H -1.656 0.735 -1.292", "H -1.425 -0.800 -1.340", "H -0.382 -1.640 0.342", "H -1.564 -2.668 0.423", "H -2.780 1.790 0.442", "H 0.856 2.697 0.904"], "saddle 2": ["O -1.293 -2.637 0.492", "As 0.036 -1.630 1.162", "O 1.037 -1.642 -0.381", "O -0.664 0.012 0.952", "Si -1.822 0.865 0.015", "F -2.618 1.710 -1.226", "F -2.932 1.178 1.182", "F -0.837 2.209 0.144", "O 0.220 0.370 -2.103", "O -2.337 -0.583 -0.721", "O 3.316 -0.271 0.333", "O 1.635 1.462 1.640", "H -1.831 -2.041 -0.098", "H 0.493 -0.386 -1.532", "H -0.409 -0.017 -2.729", "H 3.866 -0.713 0.996", "H -2.974 -0.462 -1.440", "H 1.925 -1.257 -0.164", "H 2.785 0.395 0.840", "H 1.644 2.352 1.257", "H 0.761 1.087 1.380"], "intermediate 2": ["O 0.109 -2.324 -0.055", "As 1.164 -1.675 -1.465", "O 2.014 -0.481 -0.392", "O -0.032 -0.598 -2.173", "Si -0.997 0.778 -1.659", "F -0.761 1.600 -3.120", "F -2.393 0.025 -2.272", "F -1.965 2.032 -1.023", "O -0.575 0.913 2.298", "O 0.417 1.488 -0.892", "O -1.423 -0.155 0.011", "O 1.750 -0.534 2.331", "H -0.284 -3.173 -0.316", "H 1.882 -0.624 1.354", "H -0.334 1.850 2.234", "H 1.500 0.385 -0.478", "H 0.203 2.225 -0.304", "H -1.131 0.321 0.843", "H -0.986 -1.049 0.062", "H 1.554 -1.431 2.641", "H 0.288 0.429 2.373"], "saddle 3": ["O -2.054 -1.639 2.118", "As -0.502 -2.149 1.299", "O -1.199 -2.916 -0.187", "O -0.066 -0.567 0.577", "Si -0.941 0.624 -0.486", "F -1.830 1.761 -1.423", "F -2.361 0.463 0.529", "F -0.387 1.880 0.525", "O 0.516 0.871 -1.480", "O -1.486 -0.696 -1.524", "O 2.097 0.291 1.566", "O 2.740 1.424 -0.461", "H -2.391 -0.852 1.631", "H -1.427 -2.163 -0.812", "H 0.586 0.198 -2.170", "H 1.188 -0.084 1.207", "H -2.293 -0.465 -2.003", "H 2.668 -0.475 1.743", "H 2.510 0.872 0.627", "H 1.826 1.240 -0.945", "H 2.806 2.384 -0.332"], "intermediate 3": ["O -0.607 -2.845 0.041", "As 0.616 -1.829 0.854", "O 1.610 -1.296 -0.566", "O -0.470 -0.303 0.848", "Si -1.555 0.506 -0.664", "F -2.493 1.280 -1.836", "F -2.667 0.898 0.564", "F -0.681 1.906 -0.299", "O -2.301 -1.065 -0.865", "O -0.295 0.033 -1.784", "O 1.091 1.336 2.282", "O 3.137 0.752 0.545", "H -1.309 -2.259 -0.386", "H 0.984 -0.784 -1.168", "H -3.126 -1.144 -0.365", "H 0.005 0.396 1.386", "H -0.640 -0.555 -2.472", "H 1.876 1.239 1.686", "H 0.865 2.278 2.256", "H 2.658 0.029 0.072", "H 3.303 1.427 -0.130"], "saddle 4": ["O 0.381 -1.775 1.827", "As 1.559 -0.427 2.029", "O 1.984 -0.068 0.374", "O 0.114 0.884 2.079", "Si -1.186 1.333 0.747", "F -0.743 2.941 1.071", "F -2.269 1.799 -0.457", "F -2.340 1.416 1.977", "O -1.478 -0.372 0.546", "O 0.171 1.280 -0.493", "O -0.673 -0.689 -2.219", "O 1.574 -2.027 -1.457", "H -0.391 -1.416 1.298", "H 1.091 0.646 -0.118", "H -1.432 -0.642 -0.388", "H 0.401 1.672 2.570", "H -0.123 0.791 -1.296", "H -0.898 -0.734 -3.159", "H 0.138 -1.244 -2.095", "H 1.798 -1.352 -0.762", "H 2.322 -2.015 -2.073"], "intermediate 4": ["O -0.076 -1.902 1.718", "As 1.313 -0.803 2.099", "O 1.998 -0.541 0.545", "O 0.117 0.791 2.037", "Si -0.971 1.480 0.648", "F -1.823 2.164 -0.634", "F -2.190 1.815 1.769", "F -0.219 2.959 0.997", "O -1.563 -0.129 0.365", "O 0.417 1.113 -0.515", "O -0.134 -0.262 -2.708", "O 1.353 -2.184 -1.482", "H -0.698 -1.403 1.118", "H 1.133 0.464 -0.127", "H -2.462 -0.242 0.704", "H 0.545 1.510 2.532", "H 0.134 0.694 -1.381", "H 0.337 0.048 -3.496", "H 0.395 -1.031 -2.370", "H 1.593 -1.637 -0.683", "H 0.802 -2.902 -1.135"], "saddle 5": ["O 0.190 -1.820 1.653", "As 1.597 -0.718 1.886", "O 2.070 -0.411 0.234", "O 0.421 0.841 1.979", "Si -0.822 1.533 0.660", "F -1.896 1.878 1.927", "F -1.835 2.216 -0.500", "F -0.031 3.007 0.939", "O -1.464 -0.079 0.495", "O 0.409 1.137 -0.597", "O -0.374 -0.314 -2.754", "O 1.240 -2.227 -1.622", "H -0.506 -1.321 1.135", "H 1.249 0.409 -0.246", "H -2.299 -0.176 0.974", "H 0.892 1.572 2.414", "H 0.023 0.700 -1.402", "H -1.303 -0.586 -2.700", "H 0.141 -1.090 -2.415", "H 1.569 -1.636 -0.894", "H 0.731 -2.915 -1.166"], "the products' complex": ["O -2.048 0.907 -1.008", "As -1.238 1.286 -2.628", "O 0.214 2.025 -1.888", "O -0.638 -0.367 -3.016", "Si -0.149 0.129 2.266", "F 0.164 -1.422 2.915", "F -0.922 0.522 3.665", "F -0.450 1.701 1.685", "O 0.409 -1.804 -0.913", "O 1.499 0.432 2.119", "O -1.020 -0.573 1.030", "O 2.035 0.441 -0.649", "H -2.976 0.663 -1.163", "H 1.940 0.545 0.323", "H -0.132 -1.541 -0.128", "H 0.829 1.401 -1.408", "H 2.050 -0.300 2.437", "H -1.392 0.046 0.355", "H -0.267 -0.866 -2.243", "H 1.665 -0.451 -0.818", "H 0.428 -2.772 -0.932"], "saddle 6": ["O 1.264 0.364 -1.678", "As 2.014 -0.491 -0.407", "O 1.634 -2.187 -1.028", "O 0.501 -0.529 0.839", "Si 0.225 0.573 2.074", "F -1.248 -0.203 2.449", "F 1.701 1.356 1.764", "F 0.765 0.211 3.585", "O 0.007 2.695 -0.970", "O -1.015 -0.599 -2.467", "O -1.381 -1.663 -0.195", "O -0.566 2.021 1.778", "H -0.118 -0.191 -2.210", "H 2.116 -2.836 -0.489", "H -0.221 2.559 -0.029", "H -1.614 0.149 -2.610", "H -1.321 -1.281 -1.159", "H -0.508 -1.167 0.342", "H -1.196 -2.616 -0.255", "H 0.486 1.865 -1.223", "H -1.526 1.967 1.889"], "intermediate 5": ["O 1.306 0.411 -1.589", "As 2.066 -0.487 -0.377", "O 1.693 -2.196 -0.888", "O 0.451 -0.478 0.979", "Si 0.134 0.679 2.183", "F -1.390 -0.019 2.444", "F 1.675 1.316 1.921", "F 0.549 0.325 3.728", "O 0.248 2.846 -0.879", "O -0.978 -0.622 -2.473", "O -1.469 -1.851 -0.121", "O -0.534 2.162 1.811", "H -0.100 -0.224 -2.197", "H 0.920 -2.221 -1.481", "H -0.039 2.706 0.045", "H -0.777 -1.174 -3.244", "H -1.350 -1.501 -1.045", "H -0.319 -1.046 0.630", "H -1.237 -2.791 -0.170", "H 0.651 1.981 -1.137", "H -1.501 2.183 1.860"], "saddle 7": ["O 1.634 1.167 -1.677", "As 0.383 0.194 -2.535", "O 0.199 -1.166 -1.449", "O -1.163 1.075 -1.768", "Si -1.907 1.095 0.075", "F -2.631 1.238 1.574", "F -1.307 2.608 0.149", "F -3.345 1.035 -0.686", "O 2.372 -1.988 -0.017", "O 1.651 0.515 1.044", "O -0.990 -1.584 2.716", "O -1.010 -0.197 0.400", "H 1.657 0.996 -0.699", "H -0.397 -0.760 -0.511", "H 1.633 -1.747 -0.633", "H -1.451 1.808 -2.338", "H 0.691 0.316 1.005", "H 3.171 -1.971 -0.564", "H -0.230 -1.228 3.199", "H -1.022 -1.052 1.879", "H 2.062 -0.354 0.837"], "saddle 8": ["O -0.540 2.209 -0.786", "As 0.040 1.073 -2.095", "O -0.938 -0.314 -1.872", "O 1.585 0.444 -1.149", "Si 2.516 0.785 0.084", "F 3.481 -0.390 0.590", "F 2.008 1.715 1.286", "F 3.658 1.790 -0.501", "O -1.344 0.820 1.504", "O 0.988 -0.669 1.334", "O 0.054 -2.415 -0.594", "O -2.956 -0.503 -0.188", "H -0.823 1.744 0.038", "H -2.049 0.303 1.030", "H -1.771 1.241 2.264", "H 0.707 -1.365 0.692", "H 0.167 -0.150 1.493", "H 0.769 -2.792 -1.128", "H -0.291 -1.640 -1.130", "H -2.208 -0.435 -0.859", "H -3.051 -1.451 -0.011"], "intermediate 6": ["O -0.941 1.188 -0.536", "As -0.283 0.473 -1.972", "O -1.070 -1.199 -1.735", "O 1.388 -0.012 -1.312", "Si 2.133 -0.047 0.142", "F 2.411 -1.454 0.926", "F 2.451 1.377 0.883", "F 3.679 -0.089 -0.499", "O -3.086 0.059 0.718", "O 0.519 -0.014 1.095", "O -0.938 -2.195 0.779", "O 0.340 3.513 0.143", "H -0.168 2.712 -0.146", "H -2.345 0.485 0.217", "H -2.714 -0.798 0.980", "H 0.060 -0.906 1.123", "H -0.161 0.572 0.552", "H -0.533 -3.073 0.832", "H -0.998 -1.980 -0.188", "H -0.897 -1.753 -2.515", "H 1.154 3.140 0.515"], "saddle 9": ["O 1.177 0.069 0.529", "As 0.092 0.156 1.903", "O -0.809 1.664 1.302", "O -1.151 -1.073 1.317", "Si -1.436 -1.887 -0.084", "F -0.386 -3.067 -0.514", "F -2.423 -3.027 0.662", "F -2.686 -1.469 -1.060", "O -0.408 -0.756 -1.101", "O -1.604 1.642 -1.308", "O 1.962 2.383 -0.672", "O 2.980 -1.958 0.688", "H 0.428 -0.372 -0.446", "H -1.409 1.985 1.997", "H -0.888 0.081 -1.349", "H -1.081 2.292 -1.802", "H -1.353 1.773 -0.359", "H 1.666 1.558 -0.207", "H 1.145 2.757 -1.035", "H 2.344 -1.197 0.657", "H 3.838 -1.554 0.882"]}, "run_times": ["search by a learned potential (OrbMol-v2) plus a model of solvation, 2 runs (11 to 21 atoms): 298 to 1,137 s each on 16 vCPUs (AMD EPYC).", "convergence of saddles, with the descents to their ends, by B3LYP-D4 in C-PCM water, in PySCF, 12 runs (21 atoms): 225 to 936 s each on 8 vCPUs (AMD EPYC, Intel Xeon).", "relaxation of the lowest candidates by B3LYP-D4 in C-PCM water, in PySCF, 8 runs (21 atoms): 228 to 457 s each on 8 vCPUs (AMD EPYC, Intel Xeon).", "vibrations by B3LYP-D4 in C-PCM water, in PySCF, 17 runs (21 atoms): 447 to 1,137 s each on 16 vCPUs (AMD EPYC, Intel Xeon).", "def2-TZVPD single points in PySCF, in four functionals in SMD water, and in ωB97M-V also in C-PCM and a vacuum, 25 runs (3 to 21 atoms): 18 to 1,267 s each on 4 vCPUs (AMD EPYC, Intel Xeon).", "search by a learned potential (OrbMol-v2) plus a model of solvation, 4 runs (3 to 10 atoms): 10 to 242 s each on 4 vCPUs (AMD EPYC).", "relaxation of the lowest candidates by B3LYP-D4 in C-PCM water, in PySCF, 5 runs (3 to 11 atoms): 16 to 187 s each on 4 vCPUs (AMD EPYC).", "vibrations by B3LYP-D4 in C-PCM water, in PySCF, 5 runs (3 to 11 atoms): 7 to 276 s each on 4 vCPUs (AMD EPYC, Intel Xeon)."]}